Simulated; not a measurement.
{"formula": "Zr2InN", "space_group": "P6_3/mmc", "property": "pair of antisites", "of": {"defect": "In and Zr on each other's sites", "charge": 0}, "method": {"name": "r²SCAN supercell, relaxed in a fixed cell", "program": "dft", "known_error": "It wasn't checked against measurement; in seven tests a larger cell changed it by up to 0.34 eV, and may change it by more where the two atoms aren't neighbours or leave their sites."}, "notes": ["Two nearby atoms of unlike elements, from among In and Zr, were exchanged in a supercell of 72 atoms that repeats every 9.9 Å, and all atoms were relaxed in the fixed cell."], "values": {"energy_to_exchange_two_nearby_atoms_eV": 3.72}, "structure": {"cell": {"a": 3.29, "c": 14.915}, "sites": [["Zr", "4f", "1/3", "2/3", 0.5839], ["In", "2c", "1/3", "2/3", 0.25], ["N", "2a", 0, 0, 0]], "relaxed_in": "r²SCAN", "starting_structure": "a calculated one from the Materials Project"}, "ground_state": {"method": "r²SCAN", "program": "dft", "energy_above_hull_meV_per_atom": 0, "magnetic_order": "none"}, "notes_on_the_results": {"notes": ["The pair is In–Zr (3.12 Å), whose exchange takes 3.72 eV.", "The mean distance to the atoms that were nearest to each site goes from 3.21 to 3.17 Å with Zr on In's site and from 2.27 to 2.65 Å with In on Zr's site.", "A learned potential (PET-OMat) gave DFT its first guess, and found no other low minimum by pushing the atoms around this pair, leaving aside any in which it goes back."]}, "run_times": {"this_property": ["The learned potential PET-OMat, relaxations of a supercell with an antisite pair (72 atoms, 1 defect position): 24 s on 16 vCPUs (AMD EPYC).", "r²SCAN relaxation in a fixed cell, 2 runs (72 atoms, 18 k-points): 13 min (4 steps) and 17 min (6 steps) on 16 vCPUs (AMD EPYC).", "r²SCAN single point, 3 runs (72 atoms): from 5.6 min (18 k-points, spin-polarised) to 28 min (144 k-points) on 16 vCPUs, summing to 47 min.", "r²SCAN single point, 2 runs (8 atoms): 6 s (162 k-points) and 20 s (1,296 k-points) on 4 vCPUs (Intel Xeon).", "Together these used 21 vCPU-hours.", "Its runs, timed or not, include those on the perfect crystal."]}}